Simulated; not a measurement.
{"formula": "InAlSe3", "space_group": "P6_1", "property": "effective masses", "method": {"name": "r²SCAN+rVV10 without spin–orbit coupling or phonons, as the bare bands' conductivity masses, averaged over each edge's carriers at 300 K", "program": "The DFT code and BoltzTraP2 26.3.1", "known_error": "In our tests against HSE06 with spin–orbit coupling, r²SCAN's mean masses were 8% off for the electrons of 12 semiconductors and 13% off for the holes of nine, which were mostly too light."}, "notes": ["A carrier's mass is the harmonic mean over directions.", "The distance to the next band is the least at one k-point, among the states within 0.1 eV of the edge.", "Spin–orbit coupling on its heavy atoms can change the masses markedly.", "Coordinates of k are in the reciprocal axes of the conventional cell.", "The remaining notes are on the crystal's structure and ground state.", "The gap in r²SCAN+rVV10 is typically 20 to 30% too narrow, by our tests."], "caution": "Some of these results are doubtful; see the notes after them.", "values": {"electron_mass_mₑ": 0.63, "electron_masses_by_direction_mₑ": {"in the ab plane": 0.58, "along c": 0.76}, "electron_density_of_states_mass_mₑ": 0.98, "effective_density_of_conduction_states_at_300_K_per_cm3": 2.4e+19, "conduction_bottom_at": "K", "distance_to_the_next_conduction_band_eV": 0.08, "hole_mass_mₑ": 1.7, "hole_masses_by_direction_mₑ": {"in the ab plane": 4.2, "along c": 0.75}, "hole_density_of_states_mass_mₑ": 5.7, "effective_density_of_valence_states_at_300_K_per_cm3": 3.4e+20, "valence_top_at": "near k = (0.11, 0.06, 0.33)", "distance_to_the_next_valence_band_eV": 0.0}, "structure": {"cell": {"a": 7.008, "c": 18.724}, "sites": [["In", "6a", 0.0043, 0.3356, 0], ["Al", "6a", 0.0166, 0.3305, 0.6376], ["Se", "6a", 0.0129, 0.7193, 0.0093], ["Se", "6a", 0.0243, 0.6469, 0.3495], ["Se", "6a", 0.0455, 0.3678, 0.1519]], "relaxed_in": "r²SCAN+rVV10", "starting_structure": "a calculated one from the Materials Project"}, "ground_state": {"method": "r²SCAN+rVV10", "program": "dft", "energy_above_hull_meV_per_atom": 0, "magnetic_order": "none"}, "notes_on_the_results": {"notes": ["HSE06 puts the conduction bottom at Γ, so the electrons' masses may differ from these."]}, "run_times": {"this_property": ["r²SCAN+rVV10 single point with band energies, 4 runs (30 atoms, 32 k-points): from 32 s (bands at 16 k-points) to 4.3 min (bands at 320 k-points) on 16 vCPUs (AMD EPYC), summing to 12 min.", "r²SCAN+rVV10 single point with band energies, 2 runs (30 atoms, 32 k-points): 5 s (bands at 118 k-points) and 8 s (bands at 232 k-points) on one H100 GPU.", "r²SCAN+rVV10 single point with band energies (30 atoms, 32 k-points, bands at 1 k-point): 28 s on 4 vCPUs (Intel Xeon 6975P-C).", "BoltzTraP2, band interpolation and Boltzmann transport (30 atoms, 16 bands, 578 irreducible k-points): 25 s on 4 vCPUs (Intel Xeon).", "Together these used 3.3 vCPU-hours and 13 s of an H100."]}}